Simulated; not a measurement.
{"formula": "AgInTe2", "space_group": "I-42d", "property": "point defect", "of": {"defect": "interstitial Ag"}, "method": {"name": "r²SCAN+rVV10 supercell at one k-point, searched from several starting structures in PBEsol, corrected for its size, and set against HSE06's band edges", "program": "VASP 6.6.1, with our DFT code for the band edges and the permittivity, and pydefect 0.10.1 for the correction", "known_error": "This sort of defect wasn't checked systematically, but donors' levels deeper than 0.1 eV were 0.4 eV from measured ones on average, and anion vacancies' 0.6 eV; formation energies were 0.5 eV off for Schottky and Frenkel pairs, nearly all in halides, and a like calculation of neutral oxygen vacancies was 0.8 eV off."}, "notes": ["Charges from +3 to −1 were calculated, in a supercell of 48 atoms whose images lie 12.1 Å apart. There, at one mean-value k-point, away from Γ, VASP relaxed nine defect structures with PBEsol, and then, with r²SCAN+rVV10, the best at each charge that the defect held. A relaxation stops, often at its first step in the second functional, once it is predicted to gain under 4 meV more in the first or 8 meV in the second, and that gain is counted. One that runs out of steps may have up to 50 meV left. The size correction (after Kumagai and Oba) uses a static permittivity of 11.9 to 12.6 by axis.", "Where Ag has a partly filled d or f shell, its levels are less sure, since r²SCAN misplaces such a shell.", "Only its likeliest places were calculated, so a lower one may have been missed. Only the nearest neighbours are listed, so longer bonds may be left out.", "The remaining notes are on the crystal's structure and ground state.", "r²SCAN+rVV10 puts Cu's and Ag's filled d levels too high, so such a compound's gap is typically 0.6 to 1.1 eV too narrow, and can close.", "With spin–orbit coupling a gap in r²SCAN+rVV10 is usually too narrow, so it needn't be nearer the real one than the gap without."], "caution": "Some of these results are doubtful; see the notes after them.", "structure": {"cell": {"a": 6.476, "c": 12.758}, "sites": [["Ag", "4a", 0, 0, 0], ["In", "4b", 0, 0, 0.5], ["Te", "8d", 0.2457, 0.25, 0.125]], "relaxed_in": "r²SCAN+rVV10", "starting_structure": "a measured one from the Crystallography Open Database"}, "values": {"host_band_gap_eV": 0.99, "stable_charges": [1, 0], "transition_levels": [{"charges": "+1/0", "above_valence_band_eV": 0.98, "below_conduction_band_eV": 0.01, "kind": "shallow donor"}], "formation_energy_with_fermi_level_at_valence_band_top_eV": {"+1": 0.19, "0": 1.17}, "formation_energy_with_fermi_level_in_mid_gap_eV": 0.68, "growth_for_these_energies": {"favours_the_defect": "most", "chemical_potentials_from_elements_at_0_K_eV": {"Ag": 0.0}, "in_equilibrium_with": ["elemental Ag"]}, "opposite_growth": {"chemical_potentials_from_elements_at_0_K_eV": {"Ag": -0.22}, "in_equilibrium_with": ["elemental Te", "solid AgIn₅Te₈ from the Materials Project"], "adds_to_formation_energy_eV": 0.22}}, "ground_state": {"method": "r²SCAN+rVV10", "program": "our DFT code", "energy_above_hull_meV_per_atom": 0, "magnetic_order": "none"}, "notes_on_the_results": {"notes": ["Aligned by the mean electrostatic potential, HSE06's valence-band top lies 0.27 eV below r²SCAN+rVV10's, and its conduction-band bottom 0.18 eV above r²SCAN+rVV10's, whose gap is 0.54 eV with the supercell's settings. These values leave out spin–orbit coupling, which narrows the ground state's gap by 0.19 eV. Unless it is said below, a deep level stays put while those edges move, so its depth changes by that edge's shift.", "The level (+1/0) is shallow: no deeper state of its electron was found by a search that began in PBEsol, and a hydrogen-like model with a calculated band mass of 0.091 free-electron masses binds it by under 0.01 eV. No negative state was found to be stable in the gap (though the crossing (+1/−1) lies only 0.39 eV inside the conduction band).", "At a charge of +1, it has 4 Te at 2.89 to 2.93 Å, 3 Ag at 2.99 to 3.04 Å and 3 In at 3.32 to 3.42 Å.", "At a charge of −1 it or the atoms near it can rearrange, but the best such structure that was found misses being stable by 0.78 eV where it comes nearest: it has 2 In at 2.72 to 2.90 Å, 2 Ag at 2.76 to 2.80 Å and 3 Te at 2.90 to 3.02 Å.", "These numbers aren't settled, and are only for information. With the Fermi level at the valence-band top, the formation energy came out at 2.94 eV at a charge of −1."]}, "run_times": {"this_property": ["Our DFT code, r²SCAN single point, 2 runs (8 atoms): 7 s (32 k-points) and 9 s (147 k-points) on 4 vCPUs (Intel Xeon 6975P-C).", "Our DFT code, r²SCAN single point with band energies, 3 runs (8 atoms): from 8 s (5×5×5 k-mesh, bands at 3 k-points) to 17 s (5×5×5 k-mesh, bands at 61 k-points) on 4 vCPUs, summing to 37 s.", "Our DFT code, HSE06 single point, 2 runs (8 atoms, 75 k-points): 43 to 45 s each on 16 vCPUs (AMD EPYC).", "Our DFT code, r²SCAN DFPT Γ-point phonons, permittivity and Born charges with their ground state (8 atoms, 147 k-points, 147-point k-mesh for the density and further k-points of its own for the field's response): 68 s on 16 vCPUs (AMD EPYC).", "pydefect, finite-size charge corrections, 11 runs: 1 to 3 s each on 4 vCPUs, summing to 26 s.", "Its runs, timed or not, include those on the perfect crystal, and any on an element, but not those behind its hull of competing phases."]}}